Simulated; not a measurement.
{"formula": "CsO2", "space_group": "I4/mmm", "property": "relaxed structure and ground state", "method": {"name": "revPBE", "program": "dft", "in_general": "The crystal is relaxed with density functional theory in a plane-wave PAW code, using revPBE, a GGA functional, with spin. DFT starts from a learned potential's guess (PET-MAD or PET-OMat) where that lies near the starting structure, and from the starting structure too where the guess goes far. A few collinear magnetic orders are tried wherever a moment survives, and the relaxation keeps the starting symmetry unless such an order lowers it. All this is at 0 K, for perfectly ordered crystals, without zero-point energy, spin–orbit coupling, a Hubbard U or long-range dispersion forces.", "caveats": ["The ground state's runs didn't search the filling of the open d or f shell, so a state of lower energy, perhaps with a gap, may have been missed."]}, "caution": "Some of these results are doubtful; see the notes after them.", "structure": {"cell": {"a": 4.61, "c": 7.614}, "sites": [["Cs", "2a", 0, 0, 0], ["O", "4e", 0, 0, 0.4114]], "relaxed_in": "revPBE", "starting_structure": "a calculated one from the Materials Project", "before_relaxation": {"space_group": "I4/mmm", "cell": {"a": 4.366, "c": 7.254}, "sites": [["Cs", "2a", 0, 0, 0], ["O", "4e", 0, 0, 0.4077]]}}, "values": {"volume_Å3_per_atom": 26.97, "density_g_per_cm3": 3.38, "formation_energy_eV_per_atom": -0.761, "band_gap_eV": 0.0, "magnetic_order": "ferromagnetic", "net_spin_moment_μB_per_formula_unit": 1.0, "largest_atomic_spin_moment_μB": 0.32}, "notes_on_the_results": {"notes": ["Relaxed CsO₂: space group I4/mmm, 3 atoms in the primitive cell, 26.97 Å³ per atom, 3.38 g/cm³", "Neighbours: Cs has 10 O (2 at 3.13 and 8 at 3.33 Å). O has 1 O at 1.35 Å and 5 Cs (1 at 3.13 and 4 at 3.33 Å).", "Formation energy: −0.761 eV per atom, from bcc Cs (space group Im-3m) and O₂ molecules.", "Magnetism: undecided, since the lowest states are too close to rank with confidence. One has opposed spins and no net moment, and the results here are for another, which is ferromagnetic, with a net moment of 1.00 μB per formula unit (μ₀M = 0.144 T). The moments within atomic spheres, whose radii are about 0.4 of each atom's shortest bond and so grow with it, are O 0.32 μB.", "This is the lowest state found from six collinear starts. On the structure relaxed from parallel spins, rougher runs with fewer k-points give the states these energies in meV per O, by the share of O–O pairs that are opposed: half at 4.08 Å, half at 4.61 Å and half at 6.26 Å, −2.0; parallel, 0; half at 4.08 Å, all at 4.61 Å and none at 6.26 Å, +9.3; half at 4.08 Å, half at 4.61 Å and all at 6.26 Å, +13.0. With each relaxed and with the full k-points, the best other state lies 3.7 meV per O higher. The list leaves out further states, from +32 up.", "Band gap (revPBE): none, so it is a metal. The density of states at the Fermi level, averaged over about 0.1 eV, is 1.62 per eV per atom. Its spin polarisation is 100%, in favour of the minority spin. It is a half-metal: the majority spin has a gap of 4.08 eV, with the Fermi level 0.88 eV above the gap's lower edge. But its O₂ or O₃ groups have unpaired electrons, which revPBE spreads into a band. The superoxides of K, Rb and Cs are really insulators (Kováčik et al., 2012, arXiv:1206.1423), and this crystal may well be one too."]}, "run_times": {"this_calculation": ["revPBE single point, 8 runs: from 2 s (3 atoms, 245 k-points, light settings) to 52 s (12 atoms, 64 k-points, spin-polarised, light settings) on 4 vCPUs (Intel Xeon), summing to 88 s.", "revPBE single point, 4 runs (spin-polarised): from 9 s (6 atoms, 1,728 k-points) to 39 s (12 atoms, 288 k-points) on 16 vCPUs (AMD EPYC), summing to 97 s.", "revPBE relaxation (3 atoms, 600 k-points, spin-polarised, 8 steps): 45 s on 4 vCPUs (Intel Xeon).", "revPBE relaxation, 6 runs (spin-polarised): from 5 s (6 atoms, 216 k-points, 2 steps) to 2.6 min (12 atoms, 864 k-points, 5 steps) on 16 vCPUs, summing to 5.1 min.", "revPBE single point with band energies, 2 runs (3 atoms, 3,456 k-points, spin-polarised): 25 s (bands at 20 k-points) and 31 s (bands at 219 k-points) on 4 vCPUs (Intel Xeon).", "Together these used 2.0 vCPU-hours."]}}